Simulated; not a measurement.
{"formula": "NaCaBe2(BO3)2F", "space_group": "Cc", "property": "second-order optical susceptibility", "method": {"name": "r²SCAN perturbation theory to third order, for the electrons at low frequency with the ions held", "program": "The DFT code, with our own scripts for the figures over directions", "known_error": "In our tests on 17 crystals with gaps over 1.5 eV in r²SCAN, a main entry was typically 15% from the one measured with infrared light and at worst 3 times it, in NaNO₂, and small entries were far rougher."}, "notes": ["The response has local fields but no excitons, and keeps r²SCAN's own gap, which is about 5.8 eV on its k-mesh, though a mesh can miss the band edges.", "d is half of χ⁽²⁾, in Voigt's notation with x, y and z along a, b and c. Symmetry, and Kleinman's at low frequency, gives the entries that aren't listed, and all change sign in the inverted crystal.", "A powder's d is Kurtz and Perry's root mean square over orientations, which ignores phase matching. The largest d is a size, without its sign.", "Miller's ratio is the powder's d over the cube of the mean linear susceptibility.", "The remaining notes are on the crystal's structure and ground state.", "The gap in r²SCAN is typically 20 to 30% too narrow, by our tests."], "structure": {"cell": {"a": 4.625, "b": 8.007, "c": 14.153, "beta": 89.69}, "sites": [["Na", "4a", 0, 0.005, 0], ["Ca", "4a", 0.0119, 0.01, 0.2511], ["Be", "4a", 0.0072, 0.3189, 0.1135], ["Be", "4a", 0.0354, 0.3399, 0.8892], ["B", "4a", 0.0266, 0.3188, 0.3625], ["B", "4a", 0.4896, 0.1529, 0.1399], ["O", "4a", 0.1464, 0.4749, 0.3672], ["O", "4a", 0.1956, 0.1797, 0.3771], ["O", "4a", 0.2407, 0.2035, 0.8386], ["O", "4a", 0.2811, 0.3303, 0.6271], ["O", "4a", 0.3101, 0.2829, 0.1664], ["O", "4a", 0.3665, -0.0032, 0.1314], ["F", "4a", 0.1085, 0.3078, 0.0018]], "relaxed_in": "r²SCAN", "starting_structure": "a measured one from the Crystallography Open Database"}, "values": {"powder_d_pm_per_V": 0.35, "largest_d_with_pump_and_harmonic_polarised_alike_pm_per_V": 0.67, "light_polarised_for_that_d": "at θ = 56° from z and φ = 180° from x", "d_pm_per_V": {"d11": 0.37, "d32": 0.26, "d31": -0.25, "d13": 0.21, "d12": 0.15, "d33": -0.03}, "refractive_indices_for_light_polarised": {"at θ = 1° from z and φ = 0° from x": 1.547, "at θ = 89° from z and φ = 180° from x": 1.622, "along b": 1.625}, "miller_ratio_pm_per_V": 0.092}, "ground_state": {"method": "r²SCAN", "program": "dft", "energy_above_hull_meV_per_atom": 13, "magnetic_order": "none"}, "run_times": {"this_property": ["r²SCAN DFPT Raman tensors and χ⁽²⁾ with their ground state (26 atoms, 12 k-points, 81-point k-mesh for the density and further k-points of its own for the field's response): 68 s on 16 vCPUs (AMD EPYC)."]}}